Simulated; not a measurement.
{"material": "amorphous Ga₅₀In₂₇Sn₂₃ oxide", "nominal_atomic_percent": {"Ga": 19.12, "In": 10.33, "O": 61.76, "Sn": 8.8}, "how_its_cells_were_made": "The learned potential PET-MAD-S 1.6 cooled 6 melts of about 102 atoms (starting temperature 3400 to 4200 K) at 76 to 93 K/ps, with its pressure corrected to DFT's, to 45% of their starting temperature, and then to 300 K in a few ps. VASP, in r²SCAN+rVV10 without spin, then relaxed each glass's atoms and volume at 0 K. Springs kept the hot anions from pairing. So fast a quench leaves more disorder than a real glass has, and the composition may really crystallise or unmix.", "cell": "Number 3 of 6. One cell's values scatter about the glass's.", "atoms_in_the_cell": {"Ga": 19, "In": 11, "O": 63, "Sn": 9}, "structure": {"method": "A learned potential's quench, last relaxed in r²SCAN+rVV10 by our DFT code.", "cubic_cell_side_angstrom": 10.878, "positions_angstrom": {"Ga": [[6.05, 7.68, 1.9], [2.3, 1.27, 4.78], [1.55, 5.22, 8.78], [10.44, 6.33, 7.33], [0.42, 4.92, 1.24], [3.39, 9.54, 2.98], [5.53, 5.19, 8.47], [0.46, 9.47, 5.64], [5.61, 5.97, 5.24], [5.28, 4.47, 0.99], [10.34, 2.29, 1.43], [0.02, 10.14, 10.87], [8.05, 5.36, 2.53], [3.59, 7.71, 9.26], [7.04, 7.4, 9.84], [6.49, 10.22, 10.41], [3.22, 10.25, 10.78], [1.21, 2.22, 9.92], [9.51, 7.27, 0.7]], "In": [[0.61, 7.51, 3.35], [8.07, 3.92, 6.19], [5.92, 10.33, 4.32], [8.86, 10.2, 2.5], [2.23, 10.56, 8.12], [4.78, 1.96, 9.74], [10.67, 1.39, 6.55], [8.87, 4.48, 9.88], [2.89, 6.79, 5.96], [5.65, 8.67, 7.29], [2.83, 6.84, 1.03]], "O": [[7.15, 5.58, 9.49], [0.35, 10.36, 7.25], [9.08, 1.41, 2.58], [1.24, 5.49, 4.22], [8.76, 2.47, 0.13], [5.41, 1.96, 0.8], [5.0, 2.31, 7.7], [4.93, 6.25, 1.4], [7.05, 9.2, 8.83], [2.06, 3.47, 8.7], [0.47, 6.8, 1.2], [9.46, 10.38, 9.71], [10.8, 1.78, 8.66], [6.41, 5.11, 6.69], [10.1, 8.87, 4.37], [3.93, 5.57, 4.52], [0.4, 0.98, 0.54], [3.71, 0.09, 4.19], [2.71, 3.16, 5.23], [5.71, 10.54, 6.37], [7.46, 0.05, 0.95], [2.25, 8.3, 2.43], [0.37, 3.52, 0.04], [2.43, 1.28, 6.78], [2.74, 1.18, 9.8], [2.5, 6.35, 9.83], [3.89, 5.06, 7.46], [4.49, 3.64, 2.53], [5.3, 7.1, 8.79], [10.36, 8.12, 7.19], [1.37, 5.97, 7.08], [3.39, 8.84, 7.82], [8.34, 3.16, 8.27], [7.82, 7.05, 1.7], [4.95, 4.1, 10.04], [6.9, 1.04, 9.23], [2.29, 4.94, 1.66], [7.76, 8.31, 6.55], [6.07, 1.2, 3.18], [6.36, 8.5, 0.27], [6.92, 6.47, 4.04], [4.78, 10.66, 9.83], [10.11, 9.08, 1.31], [5.1, 8.86, 2.99], [2.39, 2.18, 3.04], [9.37, 5.28, 0.88], [7.16, 2.17, 5.63], [1.56, 9.69, 9.99], [3.7, 8.45, 0.04], [10.53, 5.37, 8.89], [10.23, 3.27, 5.89], [0.66, 0.4, 4.81], [7.02, 4.03, 1.58], [7.63, 9.27, 3.83], [4.84, 7.57, 5.79], [10.87, 3.66, 2.62], [9.32, 5.81, 5.96], [8.95, 7.66, 9.82], [8.68, 0.35, 7.33], [3.39, 10.84, 1.61], [9.65, 6.43, 3.47], [8.41, 4.14, 3.93], [1.78, 8.33, 5.08]], "Sn": [[2.8, 4.26, 3.49], [3.28, 3.17, 7.12], [7.3, 1.97, 1.67], [10.31, 4.58, 4.36], [8.92, 1.42, 9.24], [4.23, 1.61, 2.43], [8.48, 7.6, 4.81], [8.97, 9.19, 8.1], [6.68, 1.19, 7.19]]}}, "density": {"method": "The volume that VASP's r²SCAN+rVV10 gave after the learned potential's quench.", "known_error": "It was 4% from the measured density (root mean square) in 45 oxide glasses and dense films.", "g_per_cm3": 6.02}, "thermal_conductivity": {"method": "Calculated by the harmonic theory of Allen and Feldman, in r²SCAN+rVV10 without spin, by our plane-wave PAW DFT code. That relaxed the cell's atoms again at its volume, to 0.003 eV/Å, and found its force constants by perturbation theory, at 500 eV and Γ. They were interpolated to 4×4×4 wavevectors, with the long-ranged forces of the Born charges. A mode's diffusivity sums its couplings to the others by the heat flux, and we gave that sum's delta function a Gaussian's standard deviation of 1 meV, which is four spacings of the lower half of the modes. The modes have Bose–Einstein statistics, and the structure is frozen at every temperature. Anharmonicity, the long free paths of sound waves, any electrons' heat and a film's interfaces are left out.", "known_error": "It usually reads low, and it failed its check on films. For about 55 bulk oxide glasses at room temperature, it gave a median 0.8 of the measured value, and 0.65 to 1.1 for eight in ten. About a quarter of those were measured as diffusivities, which we multiplied by our own heat capacities. For 19 oxide and nitride films the median was 0.8 too, but that range was 0.5 to 1.6, and it predicted the changes between one laboratory's films no better than assuming none. In–Zn and In–Ga–Zn oxides read 0.45 to 0.75, and no oxide of Hf or Zr could be checked. Other temperatures are nearly unchecked, and the cold values can be much lower still, as Si₃N₄'s was at 100 K.", "at_300_k_w_per_m_k": 0.771, "along_x_y_and_z_at_300_k_w_per_m_k": [0.774, 0.852, 0.687], "by_temperature_w_per_m_k": {"100 K": 0.424, "150 K": 0.563, "200 K": 0.658, "250 K": 0.724, "300 K": 0.771, "400 K": 0.828, "500 K": 0.86, "600 K": 0.878}}, "dielectric_response": {"method": "Perturbation theory in r²SCAN+rVV10 by our DFT code, on a shifted 2×2×2 mesh, with the ions' part from the harmonic modes at Γ. One soft mode can dominate that part in a cell.", "known_error": "These weren't themselves checked against measurements. In 356 oxide cells both constants were a median 2% above those of a method in VASP, whose static constant erred by about 25% against measured oxides. That one was 1.6 to 1.8 times too high for five of nine films with much La or Zr, and only 0.4 to 0.6 of the four highest measured constants, those of Nb₂O₅, SrTa₂O₆, LaLuO₃ and a bismuth borate.", "electronic_dielectric_constant": 3.99, "static_dielectric_constant": 15.2, "mean_born_charges_e": {"Ga": 3.0, "In": 3.28, "O": -2.04, "Sn": 3.96}}, "run_times": ["r²SCAN+rVV10 relaxation, perturbation theory with a field and Allen–Feldman sums in our DFT code (102 atoms): 805 s on 16 vCPUs (AMD EPYC)."]}